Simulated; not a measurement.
{"film": "amorphous In–Ga–Zn oxide (In:Ga:Zn = 2:1:3)", "defect": "an oxygen vacancy", "method": "Plane-wave PAW DFT in VASP 6.6.1, with the potentials In_d, Ga_d_GW, Zn, O and H, at 450 eV, in a periodic amorphous cell of about 72 metal atoms, made self-consistent at the one k-point (¼, ¼, ¼). Each run begins with a rough one in PBEsol, which in a charged cell gives a BRMIX warning, as it starts from neutral atoms. Every run is a single point at a structure that r²SCAN relaxed in our DFT code, in a cell that a learned potential had quenched. A defect's structure is a minimum from a search about one site. It needn't be the lowest there, nor its charge the stable one. The cell has one defect for about 100 O, and a uniform background cancels any charge. Its O are matched to the perfect film's by the least movement, which also names any vacant site, and a distance from the defect is from the nearest of that site and its H. The O K edge is the absorption of X-rays by one O's 1s electron, in the dipole approximation, as the mean of three polarisations. The cell is made self-consistent, without spin, with a whole 1s electron or half of one taken from that O and from the cell, in the meta-GGA r²SCAN or LAK. With that density held, the empty levels are found at four special k-points. A line's energy is its level, plus the cost in total energy of the whole hole in the same functional, plus one constant for each method, which puts crystalline ZnO's highest peak at 537.6 eV, the median of seven published spectra, which span 1.1 eV. Lines are Gaussians, 1 eV wide at half height, and there are no vibrations or excitations of a second electron. Everything is for 528 to 548 eV. The edge is where the cross-section first reaches 0.25 Mb, the mean energy is weighted by it, and a peak is a maximum that stands out by 3% of the highest. An initial-state shift is the depth of r²SCAN's 1s level with no hole, less the mean in the perfect cell. For that, the levels of the half of the atoms that lie furthest from the defect are aligned with the perfect cell's. The O is the hydroxyl's, or at a vacancy the one within 4 Å whose level the vacancy changes most, up or down. It's compared with the O at the same site of the perfect film. A film's spectrum would be the mean over all its O. In, Ga and Zn count as bonded to O within 2.65, 2.35 and 2.5 Å, and to H within 2.45, 2.2 and 2.25, and H to O within 1.3.", "film's_making": "The film is modelled by 7 cubic, periodic and stoichiometric cells of 162 atoms, with no surface and no hydrogen of their own. A learned potential cooled each from a melt, at 10 K/ps from 1,900 to 700 K, at no pressure. 3 more of this film's cells were dropped for beginning to crystallise. r²SCAN relaxed the cells to zero pressure, though a cube keeps a shear stress of about 1 GPa, and aged them: it put a vacancy (neutral, and +2) or a proton at each O, or a hydride beside each metal atom, relaxed, undid that and relaxed again, and kept any form that was over 0.04 eV lower with no O–O or metal–metal bond. A wider search can still find lower ones. A sputtered or ALD film isn't made so, and its structure may differ.", "known_errors": "At three sites in r²SCAN with a whole hole, a 3×3×3 mesh in place of the four k-points changed the cross-section by 1% on average, and moved the edge and peaks by at most 0.1 eV, though a faint peak can come or go. No larger cell was tried, and no second code has repeated a spectrum.", "lab_check": "Six measured peaks of crystalline β-Ga₂O₃, In₂O₃ and Mg(OH)₂ were compared with our nearest ones. On the scale that we had fixed beforehand, from the highest peaks of ZnO and MgO, r²SCAN's with a whole hole were 1.0 eV off on average, or 30% of the peaks' spacing, which misses our bar of 15%. That matched different peaks of MgO, so after seeing the spectra we set the scale here on ZnO alone. On it the miss is 0.5 eV (15%) with a whole hole in either functional, which is no fresh test. Half a hole does as well on the oxides, but gives no separate first peak in the hydroxide. The heights weren't checked, and we found no measured spectrum of a film like these or of a defect.", "series": "O K edges: oxygen vacancies in amorphous In–Ga–Zn oxide (In:Ga:Zn = 2:1:3)", "cell": {"name": "cell 6, site 119", "atoms_with_no_defect": "In24 Ga12 Zn36 O90", "side_Å": 12.56, "film's_density_g/cm³": 6.06}, "charge": "0", "metals_about_the_vacant_site_in_the_perfect_film": "In3Zn", "atoms_within_4_Å_of_the_defect_or_described_below,_by_their_numbers_in_this_cell,_xyz_in_Å": "the vacant site: 0.00 0.00 0.00; In 10: 0.25 -1.52 -1.12; O 92: 0.23 0.95 2.02; Zn 40: 1.88 0.89 1.03; In 20: -1.10 -0.74 2.02; O 79: 0.89 0.23 -2.36; In 11: -0.19 1.95 -1.61; Zn 66: -2.73 0.15 -0.59; O 122: -2.07 -1.63 -1.06; O 141: 1.54 2.45 -0.31; O 139: -2.55 0.64 1.30; O 80: 0.30 -2.36 1.77; O 140: -2.06 1.23 -2.16; Zn 63: -1.50 2.23 1.85; O 93: 3.16 -0.56 0.79; O 119: -1.28 3.19 0.14; O 136: 2.12 -2.80 -0.58; In 17: 2.39 -2.43 1.60; Zn 50: -2.44 -3.04 0.30; O 152: 0.20 -2.78 -2.86", "about_this_form": ["In r²SCAN this form's highest filled level lies over the conduction edge or within 0.3 eV of it, so in a larger cell the band may take its electrons."], "O": "atom 92", "is": "the most changed O within 4 Å", "neighbours_(and_how_many_O_each_metal_has)": "Zn at 1.92 Å (4 O), Zn at 2.02 Å (4 O), In at 2.16 Å (5 O), Zn at 2.16 Å (4 O)", "from_the_defect_Å": 2.25, "in_the_perfect_film": "Zn at 1.94 Å (4 O), Zn at 1.94 Å (5 O), Zn at 2.10 Å (4 O), In at 2.19 Å (6 O)", "moved_from_there_Å": 0.33, "initial-state_shift_in_r²SCAN_eV": -0.12, "of_which_the_change_from_the_perfect_film_eV": 0.64, "absorption_in_the_perfect_film": {"cross-section_in_Mb_at_every_0.5_eV_from_528_eV": {"r²SCAN, whole hole": "0.00 0.00 0.00 0.00 0.01 0.04 0.10 0.19 0.29 0.44 0.65 0.77 0.77 0.74 0.68 0.60 0.66 0.93 1.11 0.94 0.81 0.78 0.71 0.58 0.49 0.46 0.45 0.46 0.46 0.44 0.44 0.44 0.44 0.40 0.37 0.38 0.39 0.38 0.38 0.40 0.40", "r²SCAN, half a hole": "0.00 0.00 0.01 0.02 0.05 0.10 0.16 0.22 0.30 0.47 0.68 0.78 0.81 0.75 0.62 0.57 0.74 1.04 1.11 1.03 1.04 1.07 0.92 0.74 0.66 0.60 0.56 0.56 0.54 0.53 0.56 0.57 0.52 0.46 0.44 0.46 0.47 0.47 0.46 0.46 0.46", "LAK, whole hole": "0.00 0.00 0.00 0.00 0.02 0.05 0.11 0.19 0.30 0.46 0.66 0.75 0.74 0.70 0.65 0.59 0.66 0.93 1.07 0.89 0.77 0.74 0.67 0.55 0.47 0.44 0.43 0.44 0.45 0.43 0.43 0.44 0.43 0.39 0.36 0.37 0.38 0.38 0.38 0.39 0.40"}, "peaks_in_eV_(and_Mb)": {"r²SCAN, whole hole": "533.7 (0.78), 536.9 (1.11)", "r²SCAN, half a hole": "533.9 (0.81), 536.8 (1.12), 538.3 (1.07), 543.4 (0.57)", "LAK, whole hole": "533.6 (0.75), 536.9 (1.08)"}, "edge_eV": {"r²SCAN, whole hole": 531.81, "r²SCAN, half a hole": 531.7, "LAK, whole hole": 531.79}, "mean_energy_eV": {"r²SCAN, whole hole": 538.8, "r²SCAN, half a hole": 539.0, "LAK, whole hole": 538.78}}, "absorption_with_the_defect": {"cross-section_in_Mb_at_every_0.5_eV_from_528_eV": {"r²SCAN, whole hole": "0.00 0.00 0.00 0.00 0.01 0.06 0.13 0.22 0.34 0.50 0.74 0.84 0.76 0.73 0.77 0.72 0.65 0.72 0.92 0.98 0.84 0.78 0.76 0.71 0.64 0.55 0.47 0.43 0.39 0.35 0.32 0.33 0.33 0.32 0.28 0.26 0.27 0.30 0.32 0.33 0.34", "r²SCAN, half a hole": "0.00 0.00 0.00 0.02 0.08 0.14 0.20 0.28 0.41 0.59 0.79 0.79 0.75 0.82 0.79 0.69 0.71 0.90 1.06 1.00 0.97 1.02 1.03 0.96 0.82 0.69 0.61 0.55 0.49 0.43 0.43 0.43 0.41 0.36 0.31 0.31 0.34 0.36 0.37 0.37 0.37", "LAK, whole hole": "0.00 0.00 0.00 0.00 0.02 0.07 0.14 0.22 0.34 0.52 0.76 0.82 0.71 0.71 0.76 0.70 0.64 0.72 0.90 0.93 0.79 0.74 0.72 0.68 0.62 0.53 0.46 0.42 0.37 0.33 0.31 0.32 0.33 0.31 0.27 0.25 0.27 0.30 0.32 0.33 0.33"}, "peaks_in_eV_(and_Mb)": {"r²SCAN, whole hole": "533.4 (0.85), 535.0 (0.77), 537.3 (0.99)", "r²SCAN, half a hole": "533.2 (0.82), 534.6 (0.83), 537.1 (1.06), 538.8 (1.04)", "LAK, whole hole": "533.3 (0.83), 535.0 (0.76), 537.3 (0.95)"}, "edge_eV": {"r²SCAN, whole hole": 531.66, "r²SCAN, half a hole": 531.34, "LAK, whole hole": 531.65}, "mean_energy_eV": {"r²SCAN, whole hole": 538.34, "r²SCAN, half a hole": 538.45, "LAK, whole hole": 538.32}}, "change_from_the_perfect_film_eV": {"edge": {"r²SCAN, whole hole": -0.16, "r²SCAN, half a hole": -0.36, "LAK, whole hole": -0.13}, "mean energy": {"r²SCAN, whole hole": -0.46, "r²SCAN, half a hole": -0.55, "LAK, whole hole": -0.46}}, "run_times": ["r²SCAN ground state, with core levels and field gradients, in VASP, 2 runs (161 to 162 atoms): 612 to 789 s each on 16 vCPUs (AMD EPYC, Intel Xeon).", "r²SCAN single point with a core hole, and its absorption at that density, in VASP, 2 runs (161 to 162 atoms): 2,037 to 2,401 s each on 16 vCPUs (AMD EPYC, Intel Xeon).", "r²SCAN single point with half a core hole, and its absorption at that density, in VASP, 2 runs (161 to 162 atoms): 2,267 to 2,563 s each on 16 vCPUs (AMD EPYC, Intel Xeon).", "LAK single point with a core hole, and its absorption at that density, in VASP, 2 runs (161 to 162 atoms): 2,762 to 3,199 s each on 16 vCPUs (AMD EPYC, Intel Xeon).", "LAK ground state, with core levels and field gradients, in VASP, 2 runs (161 to 162 atoms): 614 to 703 s each on 16 vCPUs (AMD EPYC, Intel Xeon)."]}